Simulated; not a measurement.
{"formula": "Ti2CrIr2AuAl2", "space_group": "P-4m2", "property": "magnetic ordering temperature, exchange couplings and magnons", "method": {"name": "r²SCAN linear response, with a classical Monte Carlo", "program": "The DFT code and UppASD 6.0.2"}, "notes": ["The spins are turned slightly, with all the electrons free to relax, and the energy is mapped on E = −Σ J e·e over pairs of unit vectors, so a positive J favours parallel spins.", "The Curie–Weiss temperature is much rougher than an ordering temperature, and can have the wrong sign where couplings compete.", "A coupling's neighbours are the number of such pairs that an atom of its first site has, on average.", "The values leave out spin–orbit coupling.", "The remaining notes are on the crystal's structure and ground state.", "r²SCAN puts the magnetic metals Cr, Fe and Co too low in energy beside many of their compounds, so one that has been made can seem unstable, most of all where that element is among its competing phases.", "r²SCAN can give a metal moments that are too large, or that the real one lacks, and can choose the wrong order."], "caution": "Some of these results are doubtful; see the notes after them.", "values": {"curie_temperature_K": 273, "mean_field_temperature_K": 356, "curie_weiss_temperature_K": 356, "model_keeps_the_order": true, "magnon_bandwidth_meV": 241, "mean_spins_with_what_they_induce_μB": {"Cr": 1.1}, "chief_couplings": [{"pair": "Cr–Cr", "distance_Å": 4.33, "neighbours": 4, "J_meV": 9.5}, {"pair": "Cr–Cr", "distance_Å": 6.12, "neighbours": 4, "J_meV": 9.7}, {"pair": "Cr–Cr", "distance_Å": 6.21, "neighbours": 2, "J_meV": 1.0}, {"pair": "Cr–Cr", "distance_Å": 7.57, "neighbours": 8, "J_meV": 2.2}, {"pair": "Cr–Cr", "distance_Å": 9.67, "neighbours": 8, "J_meV": -0.5}, {"pair": "Cr–Cr", "distance_Å": 10.65, "neighbours": 8, "J_meV": 0.5}, {"pair": "Cr–Cr", "distance_Å": 12.24, "neighbours": 4, "J_meV": 0.9}]}, "structure": {"cell": {"a": 4.326, "c": 6.212}, "sites": [["Ti", "2g", 0, 0.5, 0.2372], ["Cr", "1a", 0, 0, 0], ["Ir", "1b", 0.5, 0.5, 0], ["Ir", "1d", 0, 0, 0.5], ["Au", "1c", 0.5, 0.5, 0.5], ["Al", "2g", 0, 0.5, 0.7551]], "relaxed_in": "r²SCAN", "starting_structure": "a calculated one from the Open Quantum Materials Database"}, "ground_state": {"method": "r²SCAN", "program": "dft", "energy_above_hull_meV_per_atom": 74, "magnetic_order": "ferromagnetic", "kind_of_order_is_decided_in_this_method": false}, "notes_on_the_results": {"notes": ["In this calculation it is a metal. The moment on Ti (0.26 μB) counts as induced, and not as a spin. Induced moments are by Hirshfeld's partitioning.", "All of one atom's couplings add up to: Cr +92.1 meV. The model fades them out between 12 and 24 Å, and each sum is of the faded ones, though the chief couplings are given whole.", "In the model this order is stable against every small turn, so no spiral, canting or other order lies lower.", "Moments this small change their size as they turn, which the model leaves out, so the temperatures may be wrong by a factor of two or more.", "The magnons are from linear spin-wave theory without anisotropy, and the stiffness D of ħω = Dq² is 595 meV Å², the geometric mean of three principal values that run from 180 to 1100. That is an exchange stiffness A of 2.3 pJ/m. But the long waves depend too much on distant couplings for that to be given as a value. The higher magnons would be broadened by the electrons' spin flips. The model holds these small moments at a fixed size, so its magnons may be far off.", "The response is on a k-mesh of 864 points, with a smearing of 0.1 eV.", "A metal's distant couplings converge slowly. In our test on 142 metals of up to 16 atoms, by the force theorem, a k-mesh 1.5 times as fine, with the couplings faded out by 36 Å, changed the mean-field temperature by a median 1%. It changed those stiffnesses and magnon speeds that we would give as values by a median 3%, and one in ten by over 14%, and it reversed the order's stability against small turns in 9 of the metals.", "The remaining notes are on the crystal's structure and ground state.", "The magnetic order is undecided, since the lowest states are too close to rank with confidence."]}, "run_times": {"this_property": ["r²SCAN single point (8 atoms, 150 k-points, spin-polarised, light settings): 14 s on 4 vCPUs (AMD EPYC).", "r²SCAN single point with exchange couplings (8 atoms, 864 k-points, spin-polarised): 6.7 min on 8 vCPUs (Intel Xeon).", "UppASD, classical Heisenberg Monte Carlo temperature scan with the model's ground state and spin waves (1 spin and 243 couplings per cell, supercells of some thousands of spins): 3.6 min on 2 vCPUs (Intel Xeon).", "Together these used 62 vCPU-minutes."]}}